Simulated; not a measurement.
{"formula": "Sc12Fe6Bi", "space_group": "Im-3", "property": "relaxed structure and formation energy", "method": {"name": "r²SCAN", "program": "dft", "known_error": "On magnetic metals in our tests, it missed measured formation enthalpies by 0.08 eV per atom and volumes by 2% on average. Its competing phases and elements may have used any of our builds. Put on one zero, their energies agreed within 0.13 meV per atom in nine of ten, but about one magnetic run in fifty ended in another state."}, "notes": ["A learned potential took the relaxation's first steps, and DFT finished it. No distortion of lower symmetry was looked for, except any that an order of spins or orbitals brings, so the crystal may be unstable against one.", "The values with spin–orbit coupling rest on a further run, with no atom moved and the spins started along c. All the others leave it out.", "The hull is built from a list of measured and predicted phases of these elements, in the same method. Most of those were relaxed by a learned potential and then loosely by DFT, which in a few left the potential's cell as it was.", "In our tests the cohesive energies of 22 transition metals missed by 0.4 eV per atom on average, and a compound carries its elements' errors in proportion.", "Without spin–orbit coupling, which lowers free atoms of Tl, Pb, Bi and Po, the cohesive energy is too high.", "The states at the Fermi level are averaged over about 0.1 eV.", "Our list of phases has no other structure of this formula, so none was compared.", "r²SCAN puts the magnetic metals Cr, Fe and Co too low in energy beside many of their compounds, so one that has been made can seem unstable, most of all where that element is among its competing phases. In our tests, the formation energies of CoSb, Co₂P, Zr₂Co, HfCo₂, FeGe, FeSi and Cr₃Si lay about 0.1 to 0.2 eV per atom above measured ones, but those of Pt's alloys with Cr or Fe (CrPt₃, FePt, FePt₃ and Fe₃Pt) lay about as far below.", "r²SCAN can give a metal moments that are too large, or that the real one lacks, and can choose the wrong order."], "structure": {"cell": {"a": 9.131}, "sites": [["Sc", "24g", 0, 0.1986, 0.2959], ["Fe", "12e", 0.1159, 0, 0.5], ["Bi", "2a", 0, 0, 0]], "relaxed_in": "r²SCAN", "before_relaxation": {"source": "a calculated one from the Alexandria database", "space_group": "Im-3", "cell": {"a": 9.072}, "sites": [["Sc", "24g", 0, 0.1989, 0.2983], ["Fe", "12e", 0.1167, 0, 0.5], ["Bi", "2a", 0, 0, 0]]}}, "values": {"formation_energy_eV_per_atom": -0.083, "energy_above_hull_meV_per_atom": 99, "cohesive_energy_eV_per_atom": 4.22, "band_gap_eV": 0.0, "states_at_fermi_level_per_eV_per_atom": 0.94, "unenhanced_sommerfeld_coefficient_mJ_per_K2_per_mol_of_atoms": 2.22, "density_g_per_cm3": 4.73, "volume_Å3_per_atom": 20.03, "magnetic_order": "ferromagnetic", "kind_of_order_is_decided_in_this_method": true, "net_moment_μB_per_formula_unit": 7.04, "formation_energy_with_spin_orbit_eV_per_atom": -0.078, "band_gap_with_spin_orbit_eV": 0.0, "states_at_fermi_level_with_spin_orbit_per_eV_per_atom": 0.93, "dimensions_of_bonding": 3, "is_polar": false, "nearest_neighbours_Å": {"Fe–Fe": 2.12, "Sc–Fe": 2.52, "Sc–Bi": 3.25}, "neighbours": {"Sc": "4 Fe (1 at 2.52, 2 at 2.81 and 1 at 3.20 Å), 1 Bi at 3.25 Å and 10 Sc at 3.32 to 3.73 Å", "Fe": "1 Fe at 2.12 Å and 8 Sc (2 at 2.52, 4 at 2.81 and 2 at 3.20 Å)", "Bi": "12 Sc at 3.25 Å [icosahedron]"}, "lowest_mixture_of_other_formulas": [{"formula": "ScFe2", "space_group": "Fd-3m", "share_of_atoms": 0.474, "formation_energy_eV_per_atom": -0.164, "structure_is_from": "the Materials Project"}, {"formula": "Sc", "share_of_atoms": 0.368}, {"formula": "Sc2Bi", "space_group": "P4/nmm", "share_of_atoms": 0.158, "formation_energy_eV_per_atom": -0.66, "structure_is_by_analogy": true}], "energy_above_that_mixture_meV_per_atom": 99}, "notes_on_the_results": {"notes": ["The formation energy is relative to hcp Sc (ferromagnetic in r²SCAN, unlike the real metal; the moments lower that metal by about 40 meV per Sc atom), ferromagnetic bcc Fe and rhombohedral Bi."]}, "run_times": {"relaxation_and_ground_state": ["The learned potential PET-OMat, first guess at the structure, which DFT may not use (19 atoms): 8 s on 4 vCPUs (Intel Xeon).", "r²SCAN single point, 3 runs (19 atoms): from 14 s (5×5×5 k-mesh, light settings) to 32 s (108 k-points, spin-polarised, light settings) on 4 vCPUs (Intel Xeon), summing to 66 s.", "r²SCAN single point, 14 runs (spin-polarised): from 6 s (19 atoms, 5×5×5 k-mesh, light settings) to 68 s (38 atoms, 128 k-points) on 16 vCPUs, summing to 7.7 min.", "r²SCAN relaxation, 2 runs (spin-polarised): 28 s (19 atoms, 5×5×5 k-mesh, 6 steps) and 2.2 min (38 atoms, 54 k-points, 5 steps) on 16 vCPUs (Intel Xeon).", "r²SCAN single point with band energies (19 atoms, 256 k-points, bands at 43 k-points, spin-polarised): 27 s on 16 vCPUs (AMD EPYC).", "r²SCAN single point with density of states (19 atoms, 4×4×4 k-mesh, 8×8×8 k-mesh for the density of states, spin-polarised): 12 s on 16 vCPUs (AMD EPYC).", "r²SCAN+SOC single point with density of states (19 atoms, 4×4×4 k-mesh, 8×8×8 k-mesh for the density of states): 5.6 min on 16 vCPUs (Intel Xeon).", "Together these used 4.5 vCPU-hours."]}}